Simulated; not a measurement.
{"formula": "CdGa2Br2Cl2", "space_group": "C2/m", "property": "orbital make-up of the electronic states", "method": {"name": "r²SCAN+rVV10, with Löwdin's projections of the states", "program": "our DFT code", "known_error": "In our tests on 61 crystals, our DFT code and VASP agreed within 0.05 eV on a centre and 1 point on a share nine times in ten, but another choice of orbitals often changes a share by 10 to 60% of itself, and typically moves a centre by 0.1 eV, or by 0.3 for an early metal's d and 0.7 for a metal's p."}, "notes": ["Our DFT code projects the states on free atoms' orbitals, made orthogonal by Löwdin's method, and our own script averages over energy, so counts and shares are approximate.", "A shell's centre is the mean energy of the middle 80% of its filled states, over all its element's atoms, and its marks are the means around their 10% and 90% points. Its count includes its share of the bonds, so a formally empty shell has one too.", "In our tests against measurement (in arXiv:1505.05245 and arXiv:2007.11150), r²SCAN put the d states of Zn and Cd 1.6 to 3.2 eV too high.", "Energies are from the valence-band top, and states are counted down to −17 eV. A shell may have gaps between its marks, so its centre is a mean and needn't be a level. Weight in a distant band can pull a mark far out, and the centre too.", "The shares of the highest filled and the lowest empty state are means over any states that are degenerate with them. Those within 0.3 eV can differ, since a flatter band nearby can outweigh that state.", "These states are calculated without spin–orbit coupling, which would split Br 4p.", "The remaining notes are on the crystal's structure and ground state.", "The gap of a halide in r²SCAN+rVV10 is typically 25 to 35% too narrow, by our tests."], "caution": "Some of these results are doubtful; see the notes after them.", "values": {"filled_shells": {"Cd 4d": {"electrons_per_atom": 10.0, "centre_eV": -7.77, "lower_mark_eV": -7.9, "upper_mark_eV": -7.5}, "Ga 4s": {"electrons_per_atom": 1.9, "centre_eV": -2.72, "lower_mark_eV": -5.3, "upper_mark_eV": -0.2}, "Ga 4p": {"electrons_per_atom": 0.9, "centre_eV": null, "lower_mark_eV": null, "upper_mark_eV": -1.3}, "Br 4p": {"electrons_per_atom": 5.5, "centre_eV": -2.04, "lower_mark_eV": -4.0, "upper_mark_eV": -0.9}, "Cl 3p": {"electrons_per_atom": 5.4, "centre_eV": -2.92, "lower_mark_eV": -4.9, "upper_mark_eV": -1.1}}, "shares_within_0.3_eV_of_the_valence_band_top_percent": {"Ga 4s": 46, "Cl 3p": 30, "Br 4p": 20, "Ga 4p": 2, "Cd 4d": 1, "the rest": 2}, "shares_within_0.3_eV_of_the_conduction_band_bottom_percent": {"Ga 4p": 41, "Br 4p": 11, "Cl 3p": 3, "Ga 4s": 1, "the rest": 43}, "shares_of_the_highest_filled_state_percent": {"Ga 4s": 44, "Cl 3p": 30, "Br 4p": 22, "Ga 4p": 1, "Cd 4d": 1, "the rest": 1}, "shares_of_the_lowest_empty_state_percent": {"Ga 4p": 43, "Br 4p": 12, "Cl 3p": 1, "the rest": 44}}, "structure": {"cell": {"a": 14.002, "b": 3.966, "c": 8.045, "beta": 119.95}, "sites": [["Cd", "2a", 0, 0, 0], ["Ga", "4i", 0.1344, 0, 0.5571], ["Br", "4i", 0.4514, 0, 0.1849], ["Cl", "4i", 0.2069, 0, 0.2904]], "relaxed_in": "r²SCAN+rVV10", "starting_structure": "a calculated one from the Alexandria database"}, "ground_state": {"method": "r²SCAN+rVV10", "program": "our DFT code", "energy_above_hull_meV_per_atom": 115, "magnetic_order": "none"}, "notes_on_the_results": {"notes": ["Part of Ga 4p lies far down, among the s bands, which pull its lower mark down to −15.0 eV, and can pull its centre too, which comes out at −4.87 eV, so neither is given as a value.", "The rest of the states lies in shells that aren't named, such as most elements' outer s, or in no orbital, as between the atoms. At the conduction-band bottom it is so large that the named shells are a poor description. Most metals' empty p shells aren't projected on, so their neighbours' counts and shares take in part of that weight."]}, "run_times": {"this_property": ["Our DFT code, r²SCAN+rVV10 single point with density of states (7 atoms, 7×7×7 k-mesh, 15×15×15 k-mesh for the density of states): 76 s on 16 vCPUs (Intel Xeon)."]}}